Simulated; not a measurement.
{"formula": "Zr2Ni3Al9", "space_group": "C2/c", "property": "relaxed structure and formation energy", "method": {"name": "r²SCAN", "program": "dft", "known_error": "On alloys and other crystals with few anions or none in our tests, it missed measured formation enthalpies by 0.05 eV per atom and volumes by 1.5% on average. Its competing phases and elements may have used any of our builds. Put on one zero, their energies agreed within 0.13 meV per atom in nine of ten, but about one magnetic run in fifty ended in another state."}, "notes": ["A learned potential took the relaxation's first steps, and DFT finished it. No distortion of lower symmetry was looked for, except any that an order of spins or orbitals brings, so the crystal may be unstable against one.", "The hull is built from a list of measured and predicted phases of these elements, in the same method. Most of those were relaxed by a learned potential and then loosely by DFT, which in a few left the potential's cell as it was.", "In our tests the cohesive energies of 22 transition metals missed by 0.4 eV per atom on average, and a compound carries its elements' errors in proportion.", "The states at the Fermi level are averaged over about 0.1 eV.", "A label such as Ni1 counts that element's sites, in the structure's order.", "The formation energy is relative to ω-Zr (lower in r²SCAN than its usual form), ferromagnetic fcc Ni and fcc Al.", "Our list of phases has no other structure of this formula, so none was compared."], "structure": {"cell": {"a": 12.756, "b": 7.269, "c": 9.972, "beta": 115.69}, "sites": [["Zr", "8f", 0.1729, 0.0837, 0.2484], ["Ni", "4c", 0.25, 0.25, 0], ["Ni", "8f", 0.085, 0.2438, 0.5016], ["Al", "4e", 0, 0.354, 0.25], ["Al", "8f", 0.0593, 0.0753, 0.9254], ["Al", "8f", 0.1017, 0.4125, 0.0511], ["Al", "8f", 0.1086, 0.3098, 0.7486], ["Al", "8f", 0.2286, 0.414, 0.4329]], "relaxed_in": "r²SCAN", "before_relaxation": {"source": "a calculated one from the Alexandria database", "space_group": "C2/c", "cell": {"a": 12.821, "b": 7.315, "c": 10.067, "beta": 115.56}, "sites": [["Zr", "8f", 0.1727, 0.0834, 0.2486], ["Ni", "4c", 0.25, 0.25, 0], ["Ni", "8f", 0.0846, 0.2446, 0.5015], ["Al", "4e", 0, 0.3542, 0.25], ["Al", "8f", 0.0593, 0.0752, 0.9256], ["Al", "8f", 0.1028, 0.4127, 0.0539], ["Al", "8f", 0.1088, 0.3091, 0.7489], ["Al", "8f", 0.2286, 0.4138, 0.4321]]}}, "values": {"formation_energy_eV_per_atom": -0.561, "energy_above_hull_meV_per_atom": 52, "cohesive_energy_eV_per_atom": 4.68, "band_gap_eV": 0.0, "states_at_fermi_level_per_eV_per_atom": 0.37, "unenhanced_sommerfeld_coefficient_mJ_per_K2_per_mol_of_atoms": 0.86, "density_g_per_cm3": 4.79, "volume_Å3_per_atom": 14.88, "magnetic_order": "none", "dimensions_of_bonding": 3, "is_polar": false, "nearest_neighbours_Å": {"Ni–Al": 2.4, "Zr–Al": 2.87}, "neighbours": {"Zr": "11 Al at 2.87 to 2.98 Å and 6 Ni at 3.25 to 3.38 Å", "Ni1 and Ni2": "8 Al at 2.40 to 2.57 Å and 4 Zr at 3.25 to 3.38 Å", "Al1": "2 Ni at 2.40 Å (141° apart), 6 Al (2 at 2.72, 2 at 2.81 and 2 at 2.83 Å) and 2 Zr at 2.96 Å", "Al2 and Al5": "3 Ni at 2.42 to 2.57 Å, 5 Al at 2.67 to 2.77 Å and 3 Zr at 2.87 to 2.96 Å", "Al3": "3 Ni (1 at 2.46, 1 at 2.52 and 1 at 2.54 Å), 8 Al at 2.66 to 3.19 Å and 2 Zr at 2.97 and 2.98 Å", "Al4": "2 Ni at 2.40 and 2.41 Å (137° apart), 8 Al at 2.70 to 3.15 Å and 2 Zr at 2.88 and 2.98 Å [distorted icosahedron]"}, "lowest_mixture_of_other_formulas": [{"formula": "Ni2Al3", "space_group": "P-3m1", "share_of_atoms": 0.536, "formation_energy_eV_per_atom": -0.64, "structure_is_from": "the Materials Project"}, {"formula": "ZrAl2", "space_group": "P6_3/mmc", "share_of_atoms": 0.321, "formation_energy_eV_per_atom": -0.607, "structure_is_from": "the Materials Project"}, {"formula": "ZrAl3", "space_group": "I4/mmm", "share_of_atoms": 0.143, "formation_energy_eV_per_atom": -0.525, "structure_is_from": "the Materials Project"}], "energy_above_that_mixture_meV_per_atom": 52}, "notes_on_the_results": {"notes": ["No lower state came from starting with parallel or opposed spins."]}, "run_times": {"relaxation_and_ground_state": ["The learned potential PET-OMat, first guess at the structure, which DFT may not use (28 atoms): 7 s on 4 vCPUs (Intel Xeon).", "r²SCAN single point, 11 runs: from 8 s (28 atoms, 30 k-points, spin-polarised) to 86 s (28 atoms, 100 k-points, spin-polarised, light settings) on 16 vCPUs, summing to 5.8 min.", "r²SCAN relaxation (28 atoms, 100 k-points, 5 steps): 29 s on 16 vCPUs (AMD EPYC).", "r²SCAN single point with band energies (28 atoms, 108 k-points, bands at 172 k-points): 35 s on 16 vCPUs (AMD EPYC).", "Together these used 1.8 vCPU-hours."]}}